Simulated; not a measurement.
{"step": "AlH(CH3)2Br* → Al(CH3)2Br* + H*", "face": "Al₃Ti(110)", "about": "Part of a network of reactions for the thermal atomic layer deposition of Al3Ti on itself. The slab was cut from the crystal at rev-vdW-DF2's lattice (a = 3.833, c = 8.610 Å), and is 8.1 Å thick, with its lowest 57% of atoms held and Al outermost. In rev-vdW-DF2 it had the lowest surface energy of 23 endings of 9 low-index faces that aren't polar, each in its smallest cell, at chemical potentials midway between those of the film's equilibria with its two neighbouring solids. In rev-vdW-DF2's tests of this slab with Cl, CO and an adatom, a finer k-mesh than the energies' moved an energy of adsorption by up to 0.03 eV (1.9%), a wider cell (where the site was the same) by 0.007 eV (0.5%), and more held layers by 0.07 eV (4.5%), where the percentages are of those energies' mean size.", "method": "Plane-wave PAW DFT in our DFT code. rev-vdW-DF2 made the structures and vibrations, from starts that learned potentials proposed, and r²SCAN+rVV10, optB88-vdW and RPBE are single points on those structures. optB88-vdW is close kin to rev-vdW-DF2, so their agreement shows little, and RPBE has no dispersion, so it binds large fragments too weakly. A star marks what is adsorbed. Each fragment is alone in its cell on a clean face, where a film that grows is crowded and rough. Energies are electronic, with no zero-point energy unless they say so. The slab is Al66Ti18, with its lowest 48 atoms held, in a cell of 1.40 nm² by 25 Å, with a dipole correction. Its k-mesh is 2×2 shifted for structures and 3×3 shifted for energies, which are extrapolated from a Gaussian smearing of 0.2 eV. Each energy had a search for lower electronic states. rev-vdW-DF2's also tested for a magnet, and the other methods have spin only where it found one. Wavenumbers are with the slab held still, so by the reduced mass the stretch of a bond to one of its atoms is too low, by up to about half where that atom is much the lighter. Reactants and products are each at their lowest found, and apart, from runs that aren't among those timed here. Atoms count as bonded within 1.22 times the sum of their covalent radii plus 0.1 Å, and hollows of different stacking aren't told apart.", "search": "The learned potential PET-MAD began 18 scans and 40 guesses with the bonds half made, and refined the lowest, which it also tried at 24 other places. Another learned potential climbed from 32 copies of the lowest tops. DFT tried 3 of the lowest paths, and a lower one may exist. Moves between sites and conformers are taken to be faster than the step. One calculator jumped between all these structures, which is the likely cause of any warning on its trajectory's energy.", "known_errors": ["Against 15 barriers of small molecules on Ru, Rh, Ir and NiAl, derived from measurements (three are those of functionals that match molecular beams, one of them RPBE), the mean absolute error was 0.41 eV (46% of the mean size) in rev-vdW-DF2, 0.50 (55%) in r²SCAN+rVV10, 0.35 (39%) in optB88-vdW and 0.16 (18%) in RPBE. On average rev-vdW-DF2 put the 7 from the gas 0.56 eV (77%) too low, the 5 splittings on the surface 0.29 eV (31%) too low and the 3 recombinations 0.28 eV (22%) too high. In rev-vdW-DF2, 29 differences between them of over 0.2 eV (0.87 on average) were 58% off, and 86% had the right sign. So rev-vdW-DF2 missed our pass mark (0.2 eV and 25%, with differences under 50% off and 85% right in sign). RPBE met it. Trends between faces are barely tested. No measured case had a halogen, a precursor or a large ligand, or was on Mo or a silicide.", "In all 26 whole reactions that were checked against tabulated enthalpies (of metal halides, carbonyls and RuO₄), all four methods put the way from the gaseous precursor to the film too far uphill, by a mean 1.6 to 1.9 eV a molecule (47% to 57% of the mean size). Their spread doesn't show this error, and how it's shared among the steps is unknown.", "A random 162 steps were searched again on PET-MAD alone, about three times as hard and from another seed. In rev-vdW-DF2 its top was over 0.1 eV lower (about 14% of a typical barrier) in 24, and that much higher in 11. Only 10 of the lower ones were converged saddles that lead to the products, and those were at most 0.5 eV lower.", "As a test of the program alone, VASP made r²SCAN+rVV10 single points on the same structures for 1099 steps of smaller fragments without spin. Its barriers differed from our DFT code's by a mean 0.004 eV (0.6% of their mean size), and by at most 0.03."], "outcome": "The top is a saddle that was converged on DFT's forces, with a negative curvature along its mode. DFT relaxations from its two sides gave the structures before and after it. Those could stop at 0.05 eV/Å, so either may be a shelf and no true minimum.", "top_above_the_reactants_eV": {"rev-vdW-DF2": 0.06, "r²SCAN+rVV10": 0.06, "optB88-vdW": 0.09, "RPBE": 0.05, "range": "0.04 eV, of values near zero (0.03 eV without RPBE)"}, "reaction_energy_eV": {"rev-vdW-DF2": 0.11, "r²SCAN+rVV10": 0.2, "optB88-vdW": 0.12, "RPBE": 0.08, "range": "0.12 eV, 94% of their mean size (0.09 eV without RPBE)", "signs": "agree"}, "rates": {"about": "By transition-state theory, at kT/h over the highest in free energy of the top and the two sides, with no tunnelling, diffusion or count of equivalent paths. Where two fragments meet, a constant is per site, and is to be multiplied by both coverages. The adsorbate's atoms vibrate harmonically on a rigid slab, with imaginary modes and those under 50 cm⁻¹ raised to that, which understates the entropy of what is loosely bound.", "°C": [200, 300, 400], "forward": {"rev-vdW-DF2_zero_point_change_to_the_top_eV": -0.03, "rev-vdW-DF2_prefactor_over_the_top_at_300_°C_per_s": "3.9e+12", "log10_rate_constant_per_s": {"rev-vdW-DF2": [12.3, 12.4, 12.4], "r²SCAN+rVV10": [11.5, 12.0, 12.3], "optB88-vdW": [12.0, 12.1, 12.2], "RPBE": [12.3, 12.4, 12.5], "range": [0.8, 0.4, 0.3], "range_without_RPBE": [0.8, 0.4, 0.2]}}, "backward": {"rev-vdW-DF2_zero_point_change_to_the_top_eV": -0.01, "rev-vdW-DF2_prefactor_over_the_top_at_300_°C_per_s": "1.1e+12", "log10_rate_constant_per_s": {"rev-vdW-DF2": [12.8, 12.7, 12.6], "r²SCAN+rVV10": [13.0, 13.1, 13.1], "optB88-vdW": [12.6, 12.5, 12.5], "RPBE": [12.5, 12.4, 12.4], "range": [0.5, 0.7, 0.7], "range_without_RPBE": [0.4, 0.6, 0.6]}}}, "in_rev-vdW-DF2": {"apart": {"AlH(CH3)2Br*": "Al to 2 Al and 1 Ti; Br to 1 Al; C to 1 Al; H to 1 Al and 1 Ti", "Al(CH3)2Br*": "Al to 4 Al and 1 Ti; Br to 2 Al", "H*": "H to 2 Al and 1 Ti"}, "along_the_path": {"before": {"eV_against_the_top_on_the_structures_mesh": -0.05, "parting_Al1–H11_Å": 1.83, "bonded": "Al to 2 Al and 1 Ti; Br to 1 Al; C to 1 Al; H to 1 Al and 1 Ti"}, "top": {"eV_against_the_top_on_the_structures_mesh": 0.0, "parting_Al1–H11_Å": 2.04, "bonded": "Al to 2 Al and 1 Ti; Br to 1 Al; C to 1 Al; H to 1 Al and 1 Ti"}, "after": {"eV_against_the_top_on_the_structures_mesh": -0.02, "parting_Al1–H11_Å": 2.32, "bonded": "Al to 3 Al and 1 Ti; Br to 1 Al; C to 1 Al; H to 2 Al and 1 Ti"}}, "at_the_top": {"bonds_to_the_slab_Å": {"Al1–Al(s)": [2.62, 2.93], "Al1–Ti(s)": [2.84], "Br2–Al(s)": [2.58], "C3–Al(s)": [2.2], "H11–Ti(s)": [1.85], "H11–Al(s)": [1.85]}, "own_bonds_Å": {"Al1–Br2": 2.53, "Al1–C3": 2.22, "Al1–C7": 1.98}, "bader_charge_e": -1.62, "bader_charges_e": {"Al1": 1.64, "Br2": -0.81, "C3": -0.89, "C7": -0.7}, "work_function_eV": {"clean": 4.3, "with_it": 4.3}, "d_band_centre_of_the_bonded_atoms_when_clean_eV": 1.23, "largest_move_of_a_slab_atom_Å": 0.17, "wavenumbers_cm-1": "151i 39 66 99 113 127 147 157 178 184 205 247 277 382 541 587 628 638 671 871 1181 1196 1306 1381 1386 1396 1398 2902 2910 2951 2982 2988 3008", "structure_Å": "Al1 0.00 0.00 1.60; Br2 -1.23 -1.97 2.60; C3 -1.40 1.55 2.35; H4 -2.42 1.17 2.54; H5 -1.44 2.65 2.37; H6 -0.80 1.31 3.24; C7 1.52 0.17 2.86; H8 1.23 -0.18 3.86; H9 1.86 1.22 2.97; H10 2.40 -0.42 2.54; H11 1.27 -0.82 0.22; Ti(s) 0.17 -0.39 -1.21; Al(s) 1.54 1.85 -0.08; Al(s) -1.27 1.79 0.16; Al(s) -1.28 -2.58 0.09; Al(s) 1.49 -2.64 -0.07"}}, "notes": ["In rev-vdW-DF2, r²SCAN+rVV10, optB88-vdW the top lies below the reactants or the products, so the barrier is only the rise to the higher of those."], "run_times": ["a search for a fragment's poses with the learned potential PET-MAD (95 atoms): 471 s on 16 vCPUs (AMD EPYC).", "a search for a step's saddles with the learned potential PET-MAD (95 atoms): 947 s on 16 vCPUs (AMD EPYC).", "rev-vdW-DF2 search for a saddle and its ends in our DFT code, with the learned potential PET-MAD choosing the steps, 2 runs (95 atoms): 407 to 546 s each on 16 vCPUs (AMD EPYC, Intel Xeon).", "rev-vdW-DF2 relaxation of a slab in our DFT code (84 atoms): 22 s on 16 vCPUs (AMD EPYC).", "rev-vdW-DF2 single point on a slab in our DFT code, with a search for lower electronic states, 3 runs (84 to 95 atoms): 16 to 228 s each on 16 vCPUs (AMD EPYC).", "r²SCAN+rVV10 single point on a slab in our DFT code, with a search for lower electronic states, 2 runs (84 to 95 atoms): 87 to 170 s each on 16 vCPUs (AMD EPYC, Intel Xeon).", "optB88-vdW single point on a slab in our DFT code, with a search for lower electronic states, 2 runs (84 to 95 atoms): 23 to 35 s each on 16 vCPUs (AMD EPYC).", "RPBE single point on a slab in our DFT code, with a search for lower electronic states, 2 runs (84 to 95 atoms): 21 to 113 s each on 16 vCPUs (AMD EPYC, Intel Xeon).", "searches for saddles and their ends with a learned potential, and not DFT (95 atoms): 6 s on one shared H100.", "rev-vdW-DF2 force constants of an adsorbate by finite differences in our DFT code, 2 runs (95 atoms): 558 to 1,406 s each on 16 vCPUs (AMD EPYC, Intel Xeon)."]}